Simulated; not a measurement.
{"formula": "SrCa3Te4", "space_group": "Cmmm", "property": "doping limits", "method": {"name": "r²SCAN+rVV10 supercells of the charged native defects, at one k-point, corrected for their size, and set against HSE06's band edges", "program": "VASP 6.6.1, with our DFT code for the band edges and the permittivity, and pydefect 0.10.1 for the correction", "known_error": "Where two crystals' limits differed by 0.75 eV or more, the one with the lower value had reached the higher measured carrier density in 26 of 26 p-type pairs, mostly against three oxides, and 36 of 47 n-type ones, and in wide gaps the limits can be too hopeful by 0.7 eV or more."}, "notes": ["The limits are from vacancies of Sr, Ca and Te; interstitial Sr, Ca and Te; the antisites Te on Sr, Te on Ca, Sr on Te and Ca on Te. Net charges are in brackets, with any spin. With its electrons paired, each is taken at its usual charges, or, if it has none, at growing charges of both signs, up to one that is too great for it, and beyond 4 only as far as its ions' full charges lead. Unpaired electrons are tried where one of those states has a level for them. A listed state needn't be the defect's stable one anywhere in the gap, and at a high charge may include carriers that the host traps beside it. The supercell has 48 atoms, and its images lie 12.0 Å apart. There, at one mean-value k-point, away from Γ, VASP relaxed 80 defect structures with PBEsol, and then, with r²SCAN+rVV10, each defect's best at each charge that it held. A relaxation stops, often at its first step in the second functional, once it is predicted to gain under 4 meV more in the first or 8 meV in the second, and that gain is counted. One that runs out of steps may have up to 50 meV left. The size correction (after Kumagai and Oba) uses a static permittivity of 11.2.", "A limit is the Fermi level at which the first of these native defects costs nothing, and says nothing of whether a dopant dissolves or is shallow.", "The remaining notes are on the crystal's structure and ground state.", "The gap in r²SCAN+rVV10 is typically 20 to 30% too narrow, by our tests.", "With spin–orbit coupling a gap in r²SCAN+rVV10 is usually too narrow, so it needn't be nearer the real one than the gap without."], "caution": "Some of these results are doubtful; see the notes after them.", "structure": {"cell": {"a": 9.095, "b": 12.858, "c": 4.545}, "sites": [["Sr", "2a", 0, 0, 0], ["Ca", "2b", 0.5, 0, 0], ["Ca", "4f", 0.25, 0.25, 0.5], ["Te", "4h", 0.2586, 0, 0.5], ["Te", "4i", 0, 0.2543, 0]], "relaxed_in": "r²SCAN+rVV10", "starting_structure": "a calculated one from the Alexandria database"}, "values": {"host_band_gap_eV": 2.31, "p_type_limit_above_valence_band_eV": -0.51, "n_type_limit_below_conduction_band_eV": -1.1, "growth_for_these_limits": "the best for each doping"}, "ground_state": {"method": "r²SCAN+rVV10", "program": "our DFT code", "energy_above_hull_meV_per_atom": 9, "magnetic_order": "none"}, "notes_on_the_results": {"notes": ["Aligned by the mean electrostatic potential, HSE06's valence-band top lies 0.24 eV below r²SCAN+rVV10's, and its conduction-band bottom 0.16 eV above r²SCAN+rVV10's, whose gap is 1.91 eV with the supercell's settings. These values leave out spin–orbit coupling, which narrows the ground state's gap by 0.27 eV. The chemical potentials are bounded by the crystal's competing phases, calculated in our DFT code with r²SCAN+rVV10 at 0 K. Any lower form of its own formula is ignored. These energies put the crystal 9 meV per atom above its competing phases of other formulas, which is within the functional's error, so it is taken as level with them, which narrows the chemical potentials' range or fixes them.", "p-type limit: −0.51 eV, counted from the valence-band top into the gap, and so inside the band. Only with the Fermi level there would the Te vacancy (2+) and Te on Ca (2+) cost nothing. This is with chemical potentials, counted from the elements at 0 K, of −3.48 eV for Sr, −3.25 eV for Ca and −0.60 eV for Te, in equilibrium with solid CaTe from the Materials Project and solid SrTe from the Materials Project.", "In that growth, with the Fermi level at the valence-band top, the formation energies, in the order in which the donors would pin it, are 1.02 eV for the Te vacancy (2+), 1.02 eV for Te on Ca (2+), 1.05 eV for Te on Sr (2+), 4.54 eV for Ca on Te (4+), 4.57 eV for Sr on Te (4+), 2.41 eV for interstitial Ca (2+), 4.30 eV for Ca on Te (3+, spin 1/2), 4.50 eV for Sr on Te (3+, spin 1/2), 3.58 eV for interstitial Sr (2+), 1.87 eV for Te on Sr (+, spin 1/2), 1.92 eV for Te on Ca (+, spin 1/2), 2.08 eV for the Te vacancy (+, spin 1/2), 5.14 eV for Ca on Te (2+), 5.47 eV for Sr on Te (2+) and 6.85 eV for Ca on Te (+, spin 1/2). Where a defect costs more at a greater charge, by these energies it never takes that charge with the Fermi level in the gap. Around the Te vacancy (2+), its 5 nearest Ca (at first 3.16 to 3.22 Å away) move about 0.25 Å outwards, and its nearest Sr (at first 3.27 Å away) moves about 0.1 Å outwards.", "n-type limit: −1.10 eV, counted from the conduction-band bottom into the gap, and so inside the band. Only with the Fermi level there would the Ca vacancy (2−) cost nothing. This is with chemical potentials, counted from the elements at 0 K, of −0.23 eV for Sr, 0.00 eV for Ca and −3.85 eV for Te, in equilibrium with elemental Ca, solid CaTe from the Materials Project and solid SrTe from the Materials Project.", "In that growth, with the Fermi level at the conduction-band bottom, the formation energies, in the order in which the acceptors would pin it, are 2.20 eV for the Ca vacancy (2−), 2.29 eV for the Sr vacancy (2−), 8.24 eV for Te on Ca (4−), 8.59 eV for Te on Sr (4−), 7.64 eV for Te on Ca (3−, spin 1/2), 7.90 eV for Te on Sr (3−, spin 1/2), 6.27 eV for interstitial Te (2−), 7.10 eV for Te on Ca (2−), 7.24 eV for Te on Sr (2−), 4.37 eV for the Sr vacancy (−, spin 1/2), 6.11 eV for interstitial Te (−, spin 1/2), 8.19 eV for Te on Ca (−, spin 1/2) and 8.28 eV for Te on Sr (−, spin 1/2). Where a defect costs more at a greater charge, by these energies it never takes that charge with the Fermi level in the gap. Around the Ca vacancy (2−), its 6 nearest Te (at first 3.22 Å away) move about 0.1 Å outwards.", "Te on Sr (4+), Te on Sr (3+), Te on Ca (4+) and Te on Ca (3+) are left out, since each doesn't hold that charge here, and takes electrons from the valence band or from distant atoms. The Te vacancy (2−), the Te vacancy (−), Sr on Te (2−), Sr on Te (−), Ca on Te (2−) and Ca on Te (−) are left out, since each doesn't hold that charge here, and gives electrons to the conduction band or to distant atoms. Whether a defect holds a charge was tested only in PBEsol or r²SCAN, so a state that is left out might be held with the Fermi level between r²SCAN's band edge and HSE06's. Both limits lie beyond r²SCAN's own band edges, so such a state could pin the Fermi level sooner. A hole or an electron in a wide orbital that is made of a band's own states is taken to move with that band's edge from r²SCAN to HSE06. The formation energies above include that change, which is 0.24 eV for the Sr vacancy (−, spin 1/2). Far inside a band, a charge state that wasn't calculated can form first. So may one that the defect doesn't hold at the band's edge. Such a limit can therefore be too hopeful, by up to about 1 eV."]}, "run_times": {"this_property": ["Our DFT code, r²SCAN single point, 2 runs (8 atoms): 9 s (32 k-points) and 18 s (128 k-points) on 4 vCPUs (AMD EPYC).", "Our DFT code, r²SCAN single point with band energies, 2 runs (8 atoms, 32 k-points): 10 s (bands at 15 k-points) and 16 s (bands at 63 k-points) on 4 vCPUs (AMD EPYC).", "Our DFT code, HSE06 single point with band energies (8 atoms, 45 k-points, bands at 1 k-point): 47 s on 16 vCPUs (Intel Xeon).", "Our DFT code, r²SCAN single point with band energies (8 atoms, 105 k-points, bands at 4 k-points): 10 s on 4 vCPUs (Intel Xeon).", "Our DFT code, r²SCAN DFPT Γ-point phonons, permittivity and Born charges with their ground state (8 atoms, 54 k-points, further k-points of its own for the field's response): 1.9 min on 16 vCPUs (Intel Xeon).", "pydefect, finite-size charge corrections, 108 runs: 1 to 4 s each on 4 vCPUs, summing to 3.7 min.", "Its runs, timed or not, include those on the perfect crystal, and any on an element, but not those behind its hull of competing phases."]}}